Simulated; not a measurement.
{"formula": "Cs2PbZn2Se4", "space_group": "C2/m", "property": "Bader charges", "method": {"name": "r²SCAN+rVV10, with Bader's analysis of the density", "program": "our DFT code", "known_error": "In our tests on over 100 crystals, our DFT code's and VASP's mean charges of an element differed by 0.01 e in the median, and by about 0.3 e at most, in perchlorates, where our DFT code's match a calculation with all the electrons."}, "notes": ["A Bader charge is not an oxidation state: in a salt it's usually smaller, and in an alloy it also counts how the atoms share the space.", "Our own script averages the atoms' charges, and gives any maximum of the density on a bond between two like atoms of a non-metal or metalloid to those atoms.", "The values leave out spin–orbit coupling.", "The remaining notes are on the crystal's structure and ground state.", "Without spin–orbit coupling, the gap in r²SCAN+rVV10 of a compound of Pb, Bi or Po can be far wider than the real one, as it is in PbTe and Bi₂Te₃.", "With spin–orbit coupling a gap in r²SCAN+rVV10 is usually too narrow, so it needn't be nearer the real one than the gap without."], "structure": {"cell": {"a": 16.297, "b": 4.223, "c": 8.365, "beta": 109.58}, "sites": [["Cs", "4i", 0.1312, 0, 0.5367], ["Pb", "2a", 0, 0, 0], ["Zn", "4i", 0.3283, 0, 0.0289], ["Se", "4i", 0.2049, 0, 0.1532], ["Se", "4i", 0.4707, 0, 0.2378]], "relaxed_in": "r²SCAN+rVV10", "starting_structure": "a calculated one from the Alexandria database"}, "values": {"mean_charges_e": {"Cs": 0.78, "Pb": 0.96, "Zn": 0.79, "Se": -1.02}, "mean_basin_volumes_Å3": {"Cs": 37.7, "Pb": 25.1, "Zn": 14.6, "Se": 35.3}}, "ground_state": {"method": "r²SCAN+rVV10", "program": "our DFT code", "energy_above_hull_meV_per_atom": 18, "magnetic_order": "none"}, "run_times": {"this_property": ["Our DFT code, r²SCAN+rVV10 single point with Bader charges (9 atoms, 160 k-points): 13 s on 16 vCPUs (Intel Xeon)."]}}